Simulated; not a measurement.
{"formula": "Ca4Sb2S", "space_group": "I4/mmm", "property": "orbital make-up of the electronic states", "method": {"name": "r²SCAN+rVV10, with Löwdin's projections of the states", "program": "our DFT code", "known_error": "In our tests on 61 crystals, our DFT code and VASP agreed within 0.05 eV on a centre and 1 point on a share nine times in ten, but another choice of orbitals often changes a share by 10 to 60% of itself, and typically moves a centre by 0.1 eV, or by 0.3 for an early metal's d and 0.7 for a metal's p."}, "notes": ["Our DFT code projects the states on free atoms' orbitals, made orthogonal by Löwdin's method, and our own script averages over energy, so counts and shares are approximate.", "A shell's centre is the mean energy of the middle 80% of its filled states, over all its element's atoms, and its marks are the means around their 10% and 90% points. Its count includes its share of the bonds, so a formally empty shell has one too.", "Energies are from the valence-band top, and states are counted down to −17 eV. A shell may have gaps between its marks, so its centre is a mean and needn't be a level. Weight in a distant band can pull a mark far out, and the centre too.", "The shares of the highest filled and the lowest empty state are means over any states that are degenerate with them. Those within 0.3 eV can differ, since a flatter band nearby can outweigh that state.", "The rest of the states lies in shells that aren't named, such as most elements' outer s, or in no orbital, as between the atoms. Most metals' empty p shells aren't projected on, so their neighbours' counts and shares take in part of that weight.", "The empty d shell of Ca is projected on for the shares, and not for the counts.", "The d shell of Ca is wide enough to take in part of the neighbours' states, so its weight in the filled states can be too high.", "These states are calculated without spin–orbit coupling, which would split Sb 5p.", "The remaining notes are on the crystal's structure and ground state.", "Without spin–orbit coupling, a narrow gap in r²SCAN+rVV10 of a compound of Sb, Te, Hg or Tl can be too wide as well as too narrow.", "With spin–orbit coupling a gap in r²SCAN+rVV10 is usually too narrow, so it needn't be nearer the real one than the gap without."], "structure": {"cell": {"a": 5.121, "c": 16.317}, "sites": [["Ca", "4c", 0, 0.5, 0], ["Ca", "4e", 0, 0, 0.1755], ["Sb", "4e", 0, 0, 0.3651], ["S", "2a", 0, 0, 0]], "relaxed_in": "r²SCAN+rVV10", "starting_structure": "a calculated one from the Alexandria database"}, "values": {"filled_shells": {"Sb 5s": {"electrons_per_atom": 1.8, "centre_eV": -8.31, "lower_mark_eV": -8.5, "upper_mark_eV": -7.8}, "Sb 5p": {"electrons_per_atom": 4.9, "centre_eV": -1.4, "lower_mark_eV": -2.3, "upper_mark_eV": -0.7}, "S 3p": {"electrons_per_atom": 5.4, "centre_eV": -4.23, "lower_mark_eV": -4.7, "upper_mark_eV": -3.0}}, "shares_within_0.3_eV_of_the_valence_band_top_percent": {"Sb 5p": 79, "Ca 3d": 11, "S 3p": 5, "the rest": 4}, "shares_within_0.3_eV_of_the_conduction_band_bottom_percent": {"Ca 3d": 86, "Sb 5p": 2, "the rest": 11}, "shares_of_the_highest_filled_state_percent": {"Sb 5p": 82, "Ca 3d": 9, "S 3p": 6, "Sb 5s": 1, "the rest": 2}, "shares_of_the_lowest_empty_state_percent": {"Ca 3d": 86, "the rest": 14}}, "ground_state": {"method": "r²SCAN+rVV10", "program": "our DFT code", "energy_above_hull_meV_per_atom": 96, "magnetic_order": "none"}, "notes_on_the_results": {"notes": ["The remaining notes are on the crystal's structure and ground state.", "Another structure of this formula, one from the Materials Project in space group I-42d, lies 28 meV per atom below the crystal."]}, "run_times": {"this_property": ["Our DFT code, r²SCAN+rVV10 single point with density of states, 2 runs (7 atoms, 5×5×5 k-mesh, 12×12×12 k-mesh for the density of states): 12 to 13 s each on 16 vCPUs (AMD EPYC).", "Of these, the runs added for the analysis of the shells (methods run: r²SCAN+rVV10) used 3.5 vCPU-minutes.", "Of these, the runs added for the analysis of the band edges (methods run: r²SCAN+rVV10) used 3.2 vCPU-minutes.", "A calculation may also rest on runs that weren't added for it."]}}